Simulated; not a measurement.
{"formula": "Ni2Zn2Ga", "space_group": "C2/m", "property": "Bader charges", "method": {"name": "r²SCAN, with Bader's analysis of the density", "program": "our DFT code", "known_error": "In our tests on over 100 crystals, our DFT code's and VASP's mean charges of an element differed by 0.01 e in the median, and by about 0.3 e at most, in perchlorates, where our DFT code's match a calculation with all the electrons."}, "notes": ["A Bader charge is not an oxidation state: in a salt it's usually smaller, and in an alloy it also counts how the atoms share the space.", "Our own script averages the atoms' charges, and gives any maximum of the density on a bond between two like atoms of a non-metal or metalloid to those atoms.", "Electrons between the atoms, as in an electride, count as an atom's unless the density has a maximum there."], "values": {"mean_charges_e": {"Ni": -0.3, "Zn": 0.18, "Ga": 0.25}, "mean_basin_volumes_Å3": {"Ni": 12.4, "Zn": 11.8, "Ga": 12.5}}, "structure": {"cell": {"a": 7.348, "b": 3.837, "c": 5.262, "beta": 124.58}, "sites": [["Ni", "4i", 0.4033, 0, 0.1923], ["Zn", "4i", 0.1994, 0, 0.6148], ["Ga", "2a", 0, 0, 0]], "relaxed_in": "r²SCAN", "starting_structure": "a calculated one from the Alexandria database"}, "ground_state": {"method": "r²SCAN", "program": "our DFT code", "energy_above_hull_meV_per_atom": 63, "magnetic_order": "none"}, "run_times": {"this_property": ["Our DFT code, r²SCAN single point with Bader charges (5 atoms, 1,485 k-points): 35 s on 4 vCPUs (AMD EPYC)."]}}